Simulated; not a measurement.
{"formula": "BiNi2O4", "space_group": "Fd-3m", "property": "magnetic ground state among collinear orders", "method": {"name": "r²SCAN+U (U = 2.4 eV on Ni)", "program": "dft", "known_error": "On oxides and halides with a U in our tests, it told rightly whether a magnet has a net moment or is an antiferromagnet in 158 of 184, missed measured ordered moments by 0.3 μB on average, and gave an order to 10 of 11 that really have none. Its competing phases and elements may have used any of our builds. Put on one zero, their energies agreed within 0.13 meV per atom in nine of ten, but about one magnetic run in fifty ended in another state."}, "notes": ["The moments are spins alone, and a site's is that within a sphere whose radius is about 0.4 of its atom's shortest bond.", "The values with spin–orbit coupling rest on a further run, with no atom moved and the spins started along c. All the others leave it out.", "Moments that are too large can reverse the polarisation's sign, as they do in iron."], "caution": "Some of these results are doubtful; see the notes after them.", "values": {"magnetic_order": "ferromagnetic", "kind_of_order_is_decided_in_this_method": true, "net_moment_μB_per_formula_unit": 3.16, "magnetisation_T": 0.44, "site_moments_μB": {"Bi": -0.05, "Ni": 1.65, "O": -0.05}, "spin_polarisation_at_fermi_level_percent": -72, "with_spin_orbit": {"sizes_of_spin_moments_μB": {"Ni": 1.64}, "net_spin_moment_μB_per_formula_unit": 3.17}, "without_it_on_the_same_k_points": {"sizes_of_spin_moments_μB": {"Ni": 1.65}, "net_spin_moment_μB_per_formula_unit": 3.18}, "list_of_orders": [{"order": "parallel spins", "energy_meV_per_magnetic_atom": 0}, {"order": "spins opposed in 1/4 of the Ni–Ni pairs at 3.10 Å and half at 5.37 Å", "energy_meV_per_magnetic_atom": 13.8}, {"order": "spins opposed in 1/3 of the Ni–Ni pairs at 3.10 Å and 2/3 at 5.37 Å", "energy_meV_per_magnetic_atom": 23}, {"order": "spins opposed in 2/3 of the Ni–Ni pairs at 3.10 Å and 1/3 at 5.37 Å", "energy_meV_per_magnetic_atom": 23}]}, "structure": {"origin_choice": 2, "cell": {"a": 8.777}, "sites": [["Bi", "8a", 0.125, 0.125, 0.125], ["Ni", "16d", 0.5, 0.5, 0.5], ["O", "32e", 0.265, 0.265, 0.265]], "relaxed_in": "r²SCAN+U (U = 2.4 eV on Ni)", "starting_structure": "a calculated one from the Open Quantum Materials Database"}, "ground_state": {"method": "r²SCAN+U", "program": "dft", "energy_above_hull_meV_per_atom": 56}, "notes_on_the_results": {"notes": ["By their coarse meshes of k-points, the list's energies can be several meV off.", "The polarisation is averaged over about 0.1 eV, and is negative since it favours the minority spin.", "This is the lowest state found from six collinear starts. The list's distances and energies, per Ni, are from rougher runs with fewer k-points, on the structure relaxed from parallel spins. With the two compared states relaxed and with the full k-points, the best other state lies 10.0 meV per Ni higher. The list leaves out further states, from +46 up.", "The electrons with a U may settle in several states, and this is the lowest that a search found in this cell.", "The minority spin has a gap of 2.59 eV, with the Fermi level within 0.05 eV of its lower edge.", "The crystal comes out as a metal with its U, which suits insulators: a U favours moments, and an order of charges or orbitals that would open a gap can be missed."]}}